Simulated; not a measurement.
{"formula": "BaDy2CuO5", "space_group": "Pnma", "property": "a calculation that gave no result", "of": "the electronic and static permittivities, Born charges and optical vibrations at Γ", "method": {"name": "the dielectric response, starting from the crystal as relaxed in r²SCAN0", "program": "Our DFT code and perhaps 0.2.0", "in_general": "Perturbation theory gives the electronic permittivity and, except in most magnets, the Born charges. Where it can't take the ground state's functional, another stands in. Harmonic vibrations give the ions' part. Against measurements, r²SCAN's electronic permittivity was typically 5% off (HSE06's 2%), at worst 31% high or 66% low, and the top frequency 3%. Across 120 crystals, r²SCAN's static permittivity was typically 4% off below 20, and 21% above. Our DFT code gives the electrons' response and force constants. A repeat uses VASP. Our own scripts take slopes where runs give only forces or Berry phases, impose symmetry and sum rules, find the modes, and apply Gonze and Lee's formulas.", "caveats": ["Our PAW files hold the 4f electrons of Dy in the core, as those of a trivalent ion, so its 4f moments and levels are left out unless a method treats that shell by name."]}, "notes": ["Its times may leave out other runs that it had begun."], "structure": {"cell": {"a": 12.104, "b": 5.632, "c": 7.1}, "sites": [["Ba", "4c", 0.0955, 0.25, 0.0694], ["Dy", "4c", 0.2115, 0.25, 0.6161], ["Dy", "4c", 0.426, 0.25, 0.8965], ["Cu", "4c", 0.3401, 0.25, 0.2866], ["O", "4c", 0.3996, 0.25, 0.5801], ["O", "8d", 0.0678, 0.5075, 0.6652], ["O", "8d", 0.2278, 0.005, 0.3555]], "relaxed_in": "r²SCAN0", "starting_structure": "a measured one from the Crystallography Open Database"}, "notes_on_the_results": {"notes": ["It was stopped before it finished."]}, "run_times": {"this_calculation": ["Our DFT code, r²SCAN single point, 2 runs (72 atoms, spin-polarised): 25 s (12 k-points) and 2.4 min (48 k-points) on 16 vCPUs.", "Our DFT code, r²SCAN relaxation (72 atoms, 12 k-points, spin-polarised, 6 steps): 44 s on 16 vCPUs (AMD EPYC).", "Our DFT code, r²SCAN single point with band energies, 3 runs (72 atoms, 48 k-points, spin-polarised): from 86 s (bands at 21 k-points) to 5.4 min (bands at 55 k-points) on 16 vCPUs (AMD EPYC), summing to 11 min.", "Our DFT code, r²SCAN finite-difference Γ-point phonons with their ground state, unfinished (72 atoms, 16 k-points, spin-polarised): 5.5 h on 16 vCPUs (Intel Xeon).", "Together these used 92 vCPU-hours."]}}